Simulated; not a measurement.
{"material": "β-Al₀.₂₅In₀.₂₅Ga₁.₅O₃/β-Al₀.₅Ga₁.₅O₃ on β-Ga₂O₃(001)", "family": "junctions of β-Ga₂O₃'s alloys", "design": {"substrate": "beta-Ga2O3", "face": "001", "first": "beta-Al0.25In0.25Ga1.5O3", "second": "beta-Al0.5Ga1.5O3"}, "junction": "β-Al₀.₂₅In₀.₂₅Ga₁.₅O₃/β-Al₀.₅Ga₁.₅O₃ on β-Ga₂O₃(001)", "structure": "β-gallia", "substrate": "β-Ga₂O₃", "face": "(001)", "method": {"program": "dft", "version": "0.2.0 for most permittivities and relaxations of superlattices", "settings": "PAW at 520 eV. Each layer is relaxed in r²SCAN as a strained bulk crystal. Its band edges are those of a dielectric-dependent hybrid, which is PBE0 with its share of exact exchange set once to the inverse of the layer's electronic permittivity in r²SCAN. r²SCAN adds the shifts from a finer k-mesh and from spin–orbit coupling. The potentials at the atoms of an r²SCAN superlattice line up the two layers, whose middles are held while the interfaces relax, and the barriers are the mean of its two interfaces'."}, "check_against_measurements": {"summary": "The barrier for electrons was compared with 10 measured junctions of β-(Al,Ga)₂O₃ on β-Ga₂O₃ (Bhuiyan et al., 2020, 2021 and 2023; Wakabayashi et al., 2018), each a valence offset from photoemission plus measured gaps, with up to 52% Al, which was rounded to eighths. Its mean error was 0.07 eV in a value and 0.12 eV in a change between two junctions, but nine of the ten come from one laboratory and are uncertain by 0.15 to 0.2 eV, and four are on (100), which isn't offered here since its calculated value depends by up to 0.2 eV on where the alloy's cell is cut. The barrier for holes, on which the type of alignment rests, failed its check, and the face's effect, alloys with In or more Al, other substrates and the gaps are unchecked.", "properties": {"barrier for electrons": {"bar": "met", "least_change_taken_as_resolved": "0.2 eV"}}, "failed": {"barrier for holes": "an error in a change of 0.133 eV, against a bar of 0.06 and 0.125 for predicting no change"}}, "warnings": "An alloy is one small ordered cell, the interfaces are undoped, and the atoms don't vibrate. Whether a layer could be grown, or would relax its strain, separate or take another structure, is untested.", "definitions": "The barrier for electrons is the second layer's conduction edge less the first's, and that for holes is the first's valence edge less the second's. Of the four methods, the last is the result, and the only one that the check against measurements speaks of. The substrate only sets the lattice in the plane. Strain is positive under tension, against a lattice that in an alloy is interpolated linearly between calculated ones.", "barriers_from_the_first_layer_into_the_second_eV": {"r²SCAN": {"electrons": 0.303, "holes": -0.069}, "HSE06": {"electrons": 0.306, "holes": -0.062}, "dielectric-dependent hybrid": {"electrons": 0.346, "holes": 0.008}, "that hybrid with spin–orbit coupling": {"electrons": 0.346, "holes": 0.008}}, "calculated_alignment": "between straddling and staggered, as one barrier is under 0.1 eV", "layers": [{"material": "β-Al₀.₂₅In₀.₂₅Ga₁.₅O₃", "is_an_ordered_model_of_an_alloy": true, "strains_along_the_cell_vectors_in_the_plane_percent": [-1.02, -1.01], "principal_strains_in_the_plane_percent": [-1.02, -1.01], "strain_along_the_growth_percent": 0.82, "mean_bonds_A": {"In–O": 2.133, "Al–O": 1.945, "Ga–O": 2.001, "Ga–O in tetrahedra": 1.843}, "electronic_permittivity_r2scan": 3.7, "share_of_exact_exchange": 0.27, "orbitals_of_the_edges_r2scan": {"valence": {"O 2p": 0.981, "Ga 4p": 0.007, "Ga 3d": 0.005}, "conduction": {"O 2s": 0.305, "O 2p": 0.037, "In 5s": 0.124, "Al 3s": 0.037, "Ga 4s": 0.48, "Ga 4p": 0.015}}, "gap_eV": {"r²SCAN": 2.997, "HSE06": 4.113, "dielectric-dependent hybrid": 5.035, "that hybrid with spin–orbit coupling": 5.036}, "structure_before_relaxing_A": {"symbols": ["O", "O", "O", "O", "O", "O", "O", "O", "O", "O", "O", "O", "In", "Al", "Ga", "Ga", "Ga", "Ga", "Ga", "Ga"], "cell": [[12.254, 0.0, 0.0], [0.0, 3.039, 0.0], [-1.356653, 0.0, 5.714983]], "positions": [[1.872678, 0.0, 0.628648], [7.999678, 1.5195, 0.628648], [5.729324, 0.0, 1.468751], [11.856324, 1.5195, 1.468751], [9.541201, 0.0, 2.497448], [3.414201, 1.5195, 2.497448], [1.356146, 0.0, 3.217535], [7.483146, 1.5195, 3.217535], [5.168023, 0.0, 4.246232], [-0.958977, 1.5195, 4.246232], [9.024669, 0.0, 5.086335], [2.897669, 1.5195, 5.086335], [7.661651, 0.0, 1.794505], [1.534651, 1.5195, 1.794505], [3.235696, 0.0, 3.920478], [9.362696, 1.5195, 3.920478], [10.873026, 0.0, 1.171571], [4.746026, 1.5195, 1.171571], [0.024321, 0.0, 4.543411], [6.151321, 1.5195, 4.543411]]}, "structure_after_relaxing_A": {"symbols": ["O", "O", "O", "O", "O", "O", "O", "O", "O", "O", "O", "O", "In", "Al", "Ga", "Ga", "Ga", "Ga", "Ga", "Ga"], "cell": [[12.254, 0.0, 0.0], [0.0, 3.039, 0.0], [-1.344973, 0.0, 5.726846]], "positions": [[1.863826, -0.0, 0.700384], [8.060545, 1.5195, 0.471579], [5.551472, -0.0, 1.361045], [11.958972, 1.5195, 1.504156], [9.684866, 0.0, 2.599188], [3.313929, 1.5195, 2.453299], [1.331437, -0.0, 3.173533], [7.534432, 1.5195, 3.350351], [5.105568, -0.0, 4.176462], [-0.862609, 1.5195, 4.330888], [9.162024, 0.0, 5.180078], [2.814063, 1.5195, 5.012792], [7.634461, -0.0, 1.816306], [1.510571, 1.5195, 1.824376], [3.195751, -0.0, 3.849309], [9.488, 1.5195, 4.024526], [10.966371, 0.0, 1.237881], [4.564347, 1.5195, 1.074418], [0.121343, 0.0, 4.620053], [6.090899, 1.5195, 4.50784]]}}, {"material": "β-Al₀.₅Ga₁.₅O₃", "is_an_ordered_model_of_an_alloy": true, "strains_along_the_cell_vectors_in_the_plane_percent": [0.92, 1.06], "principal_strains_in_the_plane_percent": [0.92, 1.06], "strain_along_the_growth_percent": -0.59, "mean_bonds_A": {"Al–O": 1.951, "Ga–O": 1.999, "Ga–O in tetrahedra": 1.849}, "electronic_permittivity_r2scan": 3.57, "share_of_exact_exchange": 0.28, "orbitals_of_the_edges_r2scan": {"valence": {"O 2p": 0.985, "Ga 3d": 0.01}, "conduction": {"O 2s": 0.305, "O 2p": 0.045, "Al 3s": 0.077, "Ga 4s": 0.563, "Ga 4p": 0.009}}, "gap_eV": {"r²SCAN": 3.231, "HSE06": 4.358, "dielectric-dependent hybrid": 5.39, "that hybrid with spin–orbit coupling": 5.391}, "structure_before_relaxing_A": {"symbols": ["O", "O", "O", "O", "O", "O", "O", "O", "O", "O", "O", "O", "Al", "Ga", "Al", "Ga", "Ga", "Ga", "Ga", "Ga"], "cell": [[12.254, 0.0, 0.0], [0.0, 3.039, 0.0], [-1.37286, 0.0, 5.559952]], "positions": [[1.870895, 0.0, 0.611595], [7.997895, 1.5195, 0.611595], [5.725159, 0.0, 1.428908], [11.852159, 1.5195, 1.428908], [9.534118, 0.0, 2.429699], [3.407118, 1.5195, 2.429699], [1.347022, 0.0, 3.130253], [7.474022, 1.5195, 3.130253], [5.155981, 0.0, 4.131044], [-0.971019, 1.5195, 4.131044], [9.010245, 0.0, 4.948357], [2.883245, 1.5195, 4.948357], [7.656562, 0.0, 1.745825], [1.529562, 1.5195, 1.745825], [3.224578, 0.0, 3.814127], [9.351578, 1.5195, 3.814127], [10.869704, 0.0, 1.13979], [4.742704, 1.5195, 1.13979], [0.011436, 0.0, 4.420162], [6.138436, 1.5195, 4.420162]]}, "structure_after_relaxing_A": {"symbols": ["O", "O", "O", "O", "O", "O", "O", "O", "O", "O", "O", "O", "Al", "Ga", "Al", "Ga", "Ga", "Ga", "Ga", "Ga"], "cell": [[12.254, 0.0, 0.0], [0.0, 3.039, 0.0], [-1.407166, 0.0, 5.559768]], "positions": [[1.867598, 0.0, 0.611513], [7.915842, 1.5195, 0.636175], [5.770689, 0.0, 1.440242], [11.859585, 1.5195, 1.445513], [9.446113, -0.0, 2.381361], [3.41795, 1.5195, 2.460715], [1.400721, 0.0, 3.178407], [7.428883, 1.5195, 3.099052], [5.076145, -0.0, 4.119525], [-1.012752, 1.5195, 4.114254], [8.979236, -0.0, 4.948254], [2.930992, 1.5195, 4.923593], [7.609918, -0.0, 1.73803], [1.535847, 1.5195, 1.765128], [3.236915, 0.0, 3.821738], [9.310986, 1.5195, 3.79464], [10.857076, 0.0, 1.156322], [4.765318, 1.5195, 1.150138], [-0.010243, 0.0, 4.403445], [6.081516, 1.5195, 4.40963]]}}], "superlattice": {"thicknesses_A": {"β-Al₀.₂₅In₀.₂₅Ga₁.₅O₃": 14.3, "β-Al₀.₅Ga₁.₅O₃": 13.9}, "atoms_held": [1, 4, 7, 10, 13, 16, 19, 21, 23, 25, 26, 28, 31, 34, 37, 39, 41, 44, 46, 48, 51, 53, 54, 56, 58, 60, 63, 66, 69, 72, 75, 78, 80, 82, 85, 88, 91, 93, 95, 98], "structure_before_relaxing_A": {"symbols": ["O", "O", "O", "O", "O", "O", "O", "O", "O", "O", "O", "O", "O", "O", "O", "O", "O", "O", "O", "O", "O", "O", "O", "O", "O", "O", "O", "O", "O", "O", "In", "In", "In", "Al", "Al", "Al", "Ga", "Ga", "Ga", "Ga", "Ga", "Ga", "Ga", "Ga", "Ga", "Ga", "Ga", "Ga", "Ga", "Ga", "O", "O", "O", "O", "O", "O", "O", "O", "O", "O", "O", "O", "O", "O", "O", "O", "O", "O", "O", "O", "O", "O", "O", "O", "O", "O", "O", "O", "O", "O", "Al", "Al", "Ga", "Ga", "Al", "Al", "Al", "Ga", "Ga", "Ga", "Ga", "Ga", "Ga", "Ga", "Ga", "Ga", "Ga", "Ga", "Ga", "Ga"], "cell": [[12.254, 0.0, 0.0], [0.0, 3.039, 0.0], [5.373652, 0.0, 28.216535]], "positions": [[1.863826, 0.0, 0.700384], [12.772853, 0.0, 6.42723], [11.42788, 0.0, 12.154076], [8.060545, 1.5195, 0.471579], [6.715572, 1.5195, 6.198425], [5.370599, 1.5195, 11.925271], [5.551472, 0.0, 1.361045], [4.206499, 0.0, 7.087891], [2.861526, 0.0, 12.814737], [11.958972, 1.5195, 1.504156], [10.613999, 1.5195, 7.231002], [9.269026, 1.5195, 12.957848], [9.684866, 0.0, 2.599188], [8.339893, 0.0, 8.326034], [6.99492, 0.0, 14.05288], [3.313929, 1.5195, 2.453299], [1.968956, 1.5195, 8.180145], [12.877983, 1.5195, 13.906991], [1.331437, 0.0, 3.173533], [12.240464, 0.0, 8.900379], [7.534432, 1.5195, 3.350351], [6.189459, 1.5195, 9.077197], [5.105568, 0.0, 4.176462], [3.760595, 0.0, 9.903308], [11.391391, 1.5195, 4.330888], [10.046418, 1.5195, 10.057734], [9.162024, 0.0, 5.180078], [7.817051, 0.0, 10.906924], [2.814063, 1.5195, 5.012792], [13.72309, 1.5195, 10.739638], [7.634461, 0.0, 1.816306], [6.289488, 0.0, 7.543152], [4.944515, 0.0, 13.269998], [1.510571, 1.5195, 1.824376], [12.419598, 1.5195, 7.551222], [11.074625, 1.5195, 13.278068], [3.195751, 0.0, 3.849309], [1.850778, 0.0, 9.576155], [9.488, 1.5195, 4.024526], [8.143027, 1.5195, 9.751372], [10.966371, 0.0, 1.237881], [9.621398, 0.0, 6.964727], [8.276425, 0.0, 12.691573], [4.564347, 1.5195, 1.074418], [3.219374, 1.5195, 6.801264], [14.128401, 1.5195, 12.52811], [12.375343, 0.0, 4.620053], [11.03037, 0.0, 10.346899], [6.090899, 1.5195, 4.50784], [4.745926, 1.5195, 10.234686], [10.055583, 0.0, 17.708512], [8.648417, 0.0, 23.26828], [3.849827, 1.5195, 17.733174], [14.696661, 1.5195, 23.292942], [13.958674, 0.0, 18.537241], [12.551508, 0.0, 24.097009], [7.79357, 1.5195, 18.542512], [6.386404, 1.5195, 24.10228], [5.380098, 0.0, 19.47836], [16.226932, 0.0, 25.038128], [11.605935, 1.5195, 19.557714], [10.198769, 1.5195, 25.117482], [10.995872, 0.0, 14.715638], [9.588706, 0.0, 20.275406], [8.18154, 0.0, 25.835174], [4.770034, 1.5195, 14.636283], [15.616868, 1.5195, 20.196051], [14.209702, 1.5195, 25.755819], [14.671296, 0.0, 15.656756], [13.26413, 0.0, 21.216524], [11.856964, 0.0, 26.776292], [8.582399, 1.5195, 15.651485], [7.175233, 1.5195, 21.211253], [5.768067, 1.5195, 26.771021], [6.320387, 0.0, 16.485485], [4.913221, 0.0, 22.045253], [15.760055, 0.0, 27.605021], [12.526143, 1.5195, 16.460824], [11.118977, 1.5195, 22.020592], [9.711811, 1.5195, 27.58036], [15.797903, 0.0, 18.835029], [14.390737, 0.0, 24.394797], [9.723832, 1.5195, 18.862127], [8.316666, 1.5195, 24.421895], [12.832066, 0.0, 15.358969], [11.4249, 0.0, 20.918737], [10.017734, 0.0, 26.478505], [6.652137, 1.5195, 15.331871], [5.244971, 1.5195, 20.891639], [16.091805, 1.5195, 26.451407], [6.791061, 0.0, 18.253321], [5.383895, 0.0, 23.813089], [12.953303, 1.5195, 18.247137], [11.546137, 1.5195, 23.806905], [9.584908, 0.0, 15.940676], [8.177742, 0.0, 21.500444], [6.770576, 0.0, 27.060212], [3.422667, 1.5195, 15.946861], [14.269501, 1.5195, 21.506629], [12.862335, 1.5195, 27.066397]]}, "structure_after_relaxing_A": {"symbols": ["O", "O", "O", "O", "O", "O", "O", "O", "O", "O", "O", "O", "O", "O", "O", "O", "O", "O", "O", "O", "O", "O", "O", "O", "O", "O", "O", "O", "O", "O", "In", "In", "In", "Al", "Al", "Al", "Ga", "Ga", "Ga", "Ga", "Ga", "Ga", "Ga", "Ga", "Ga", "Ga", "Ga", "Ga", "Ga", "Ga", "O", "O", "O", "O", "O", "O", "O", "O", "O", "O", "O", "O", "O", "O", "O", "O", "O", "O", "O", "O", "O", "O", "O", "O", "O", "O", "O", "O", "O", "O", "Al", "Al", "Ga", "Ga", "Al", "Al", "Al", "Ga", "Ga", "Ga", "Ga", "Ga", "Ga", "Ga", "Ga", "Ga", "Ga", "Ga", "Ga", "Ga"], "cell": [[12.254, 0.0, 0.0], [0.0, 3.039, 0.0], [5.373652, 0.0, 28.216535]], "positions": [[1.843786, -0.0, 0.708914], [12.772853, 0.0, 6.42723], [11.456839, -0.0, 12.156003], [8.100591, 1.5195, 0.458845], [6.715572, 1.5195, 6.198425], [5.35717, 1.5195, 11.913508], [5.561374, -0.0, 1.435064], [4.206499, 0.0, 7.087891], [2.825092, 0.0, 12.783733], [11.950728, 1.5195, 1.492027], [10.613999, 1.5195, 7.231002], [9.298464, 1.5195, 12.965763], [9.689258, -0.0, 2.603786], [8.339893, 0.0, 8.326034], [6.963084, -0.0, 13.979992], [3.308007, 1.5195, 2.456489], [1.968956, 1.5195, 8.180145], [12.891494, 1.5195, 13.95691], [1.32705, -0.0, 3.175304], [12.240464, 0.0, 8.900379], [7.537351, 1.5195, 3.34882], [6.189459, 1.5195, 9.077197], [5.098685, -0.0, 4.203214], [3.760595, 0.0, 9.903308], [11.390931, 1.5195, 4.332648], [10.046418, 1.5195, 10.057734], [9.162024, 0.0, 5.180078], [7.824374, -0.0, 10.902977], [2.814063, 1.5195, 5.012792], [13.705519, 1.5195, 10.734746], [7.649069, -0.0, 1.799482], [6.289488, 0.0, 7.543152], [4.888456, -0.0, 13.238912], [1.502039, 1.5195, 1.834776], [12.419598, 1.5195, 7.551222], [11.114924, 1.5195, 13.281859], [3.197425, -0.0, 3.85039], [1.850778, 0.0, 9.576155], [9.482842, 1.5195, 4.023046], [8.143027, 1.5195, 9.751372], [10.954424, -0.0, 1.232678], [9.621398, 0.0, 6.964727], [8.293752, -0.0, 12.673688], [4.590931, 1.5195, 1.103213], [3.219374, 1.5195, 6.801264], [14.091677, 1.5195, 12.52858], [12.375343, 0.0, 4.620053], [11.036426, -0.0, 10.343569], [6.090899, 1.5195, 4.50784], [4.741954, 1.5195, 10.222783], [10.086468, 0.0, 17.717748], [8.648417, 0.0, 23.26828], [3.828614, 1.5195, 17.735786], [14.696661, 1.5195, 23.292942], [13.958674, 0.0, 18.537241], [12.557521, -0.0, 24.111057], [7.79357, 1.5195, 18.542512], [6.380851, 1.5195, 24.084772], [5.380098, 0.0, 19.47836], [16.243632, -0.0, 25.059656], [11.605935, 1.5195, 19.557714], [10.18884, 1.5195, 25.100814], [10.968742, 0.0, 14.647507], [9.588706, 0.0, 20.275406], [8.158363, 0.0, 25.823502], [4.780317, 1.5195, 14.775038], [15.616868, 1.5195, 20.196051], [14.236267, 1.5195, 25.744645], [14.63296, 0.0, 15.59185], [13.26413, 0.0, 21.216524], [11.812364, -0.0, 26.771448], [8.64317, 1.5195, 15.688376], [7.175233, 1.5195, 21.211253], [5.814245, 1.5195, 26.79233], [6.367835, 0.0, 16.501765], [4.913221, 0.0, 22.045253], [15.852847, -0.0, 27.664327], [12.511369, 1.5195, 16.440165], [11.118977, 1.5195, 22.020592], [9.632096, 1.5195, 27.528446], [15.797903, 0.0, 18.835029], [14.416428, 0.0, 24.401222], [9.723832, 1.5195, 18.862127], [8.29234, 1.5195, 24.421306], [12.780734, 0.0, 15.314869], [11.4249, 0.0, 20.918737], [9.979522, -0.0, 26.441348], [6.737761, 1.5195, 15.372322], [5.244971, 1.5195, 20.891639], [16.129705, 1.5195, 26.503324], [6.798891, 0.0, 18.270503], [5.383895, 0.0, 23.813089], [12.94203, 1.5195, 18.239393], [11.546137, 1.5195, 23.806905], [9.631503, 0.0, 15.945725], [8.177742, 0.0, 21.500444], [6.801097, -0.0, 27.133538], [3.354175, 1.5195, 15.975842], [14.269501, 1.5195, 21.506629], [12.838997, 1.5195, 26.975201]]}}, "run_times": ["r²SCAN relaxation of a strained layer in the DFT code, 2 runs (20 atoms): 18 to 63 s each on 16 vCPUs (AMD EPYC, Intel Xeon).", "r²SCAN bands and permittivity of a strained layer in the DFT code, 2 runs (20 atoms): 69 to 110 s each on 16 vCPUs (AMD EPYC).", "r²SCAN, HSE06, dielectric-dependent hybrid and spin–orbit levels of a strained layer in the DFT code, 2 runs (20 atoms): 55 to 191 s each on 16 vCPUs (AMD EPYC).", "r²SCAN relaxation of the superlattice (100 atoms): 79 s on 16 vCPUs (AMD EPYC)."]}